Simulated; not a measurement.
{"formula": "Hf2V2Rh", "space_group": "I4/mmm", "property": "magnetic moments under pressure", "method": {"name": "r²SCAN, from cells of slightly less and more volume with the shape and atoms relaxed, at 0 K", "program": "dft", "known_error": "In our tests of r²SCAN on three strongly magnetic metals, the net moment's fall with pressure was within 12% of the measured one in two of them, but three times too small in YFe₂, and in 29 crystals whose d ln m/d ln V was 1 or more, another meta-GGA found no magnetic order in half, and typically differed by a factor of two in the rest."}, "notes": ["r²SCAN can give V, Cr or Mn moments that are too large, or that the real metal lacks, and may then make it far too soft. In one test, on ten metals in which a third or more of the atoms were of those elements and had at least 1 μB, three bulk moduli were 24 to 43% below the measured ones, and the rest within 18%.", "The values leave out spin–orbit coupling.", "The remaining notes are on the crystal's structure and ground state.", "r²SCAN can give a metal moments that are too large, or that the real one lacks, and can choose the wrong order."], "caution": "The crystal's structure or ground state is in some doubt; see the notes after the results.", "structure": {"cell": {"a": 3.236, "c": 16.034}, "sites": [["Hf", "4e", 0, 0, 0.3981], ["V", "4e", 0, 0, 0.2088], ["Rh", "2a", 0, 0, 0]], "relaxed_in": "r²SCAN", "starting_structure": "a guess, made by putting other elements into a known structure and scaling its cell"}, "values": {"log_moment_slope_with_log_volume": 3.66, "hydrostatic_bulk_modulus_GPa": 139}, "ground_state": {"method": "r²SCAN", "program": "dft", "energy_above_hull_meV_per_atom": 37, "magnetic_order": "antiferromagnetic"}, "notes_on_the_results": {"notes": ["With 2% less and more volume (steps of 0.02 in ln V), and the shape and atoms relaxed, in the same magnetic order, the pressure changes by +2.90 and −2.67 GPa, which is a bulk modulus of 139 GPa. Each 1% of volume changes a by 0.37% and c by 0.26%.", "The integral of the spin density's size, which is 0.70 μB per atom, changes by −7.46% when squeezed and by +7.17% when stretched, so d ln m/d ln V is 3.66.", "The remaining notes are on the crystal's structure and ground state.", "In its magnetic order, a distortion strains the crystal by up to 0.4% and shifts atoms by up to 0.01 Å, which is averaged out in the structure that is given."]}, "run_times": {"this_property": ["r²SCAN relaxation in a fixed cell, 6 runs (20 atoms, 270 k-points, spin-polarised): from 75 s (3 steps) to 3.9 min (4 steps) on 16 vCPUs, summing to 13 min."]}}